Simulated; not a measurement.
{"formula": "TiNiIn5", "space_group": "P4/mmm", "property": "plasma frequency and Fermi velocity", "method": {"name": "r²SCAN", "program": "The DFT code and BoltzTraP2 26.3.1", "known_error": "In our tests on 28 metals, its plasma frequencies missed the measured ones by 13% in the median and were mostly too high, most of all in the magnets Fe and FeSn, at 1.7 and 2.6 times the measured."}, "notes": ["BoltzTraP2 interpolated the bands from 486 irreducible k-points. The sums over the Fermi surface are at 300 K, without spin–orbit coupling. The plasma frequency is Drude's, unscreened. All electrons are taken to have one mean free path λ, which isn't calculated. Correlations that make electrons heavier are left out.", "These are the figures of the magnetic order that is given, and can change much with that order."], "caution": "The crystal's structure or ground state is in some doubt; see the notes after the results.", "structure": {"cell": {"a": 4.509, "c": 7.055}, "sites": [["Ti", "1a", 0, 0, 0], ["Ni", "1b", 0, 0, 0.5], ["In", "1c", 0.5, 0.5, 0], ["In", "4i", 0, 0.5, 0.2926]], "relaxed_in": "r²SCAN", "starting_structure": "a calculated one from the Alexandria database"}, "values": {"plasma_frequency_eV": 2.78, "rms_fermi_velocity_1e5_m_per_s": 4.38, "resistivity_times_mean_free_path_1e-16_ohm_m2": 29.8, "lowest_plasma_frequency_eV": 2.17, "highest_plasma_frequency_eV": 3.03, "resistivity_times_mean_free_path_along_best_axis_1e-16_ohm_m2": 25.4, "resistivity_times_mean_free_path_along_worst_axis_1e-16_ohm_m2": 45.9}, "ground_state": {"method": "r²SCAN", "program": "dft", "energy_above_hull_meV_per_atom": 92, "magnetic_order": "antiferromagnetic"}, "notes_on_the_results": {"notes": ["The plasma frequency is 3.03 eV in the ab plane and 2.17 along c, with a root mean square of 2.78. On their own k-mesh, these sums have 0.32 states per eV and atom at the Fermi level.", "The resistivity times λ is 25.4 × 10⁻¹⁶ Ω m² in the ab plane and 45.9 along c, with a harmonic mean of 29.8.", "The remaining notes are on the crystal's structure and ground state.", "Only some starts reach its moments, and DFT often gives such a metal moments that the real one lacks, so this one's may not be real."]}, "run_times": {"this_property": ["r²SCAN single point with band energies, 7 runs (14 atoms, 320 k-points, spin-polarised): from 8 s (bands at 36 k-points) to 79 s (bands at 320 k-points) on 16 vCPUs, summing to 4.8 min.", "BoltzTraP2, band interpolation and Boltzmann transport, 4 runs (14 atoms): from 3 s (16 bands, 36 irreducible k-points) to 7 s (18 bands, 486 irreducible k-points) on 4 vCPUs (Intel Xeon), summing to 21 s.", "Together these used 78 vCPU-minutes."]}}